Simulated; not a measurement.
{"material": "amorphous Si₇₉C₁₃H₈ at 2.347 g/cm³", "family": "covalent amorphous films", "design": {"base": "Si", "second": "H", "second_percent": 8, "third": "C", "third_percent": 13, "fourth": null, "fourth_percent": 0, "packing": 100}, "nominal_atomic_percent": {"C": 13.0, "H": 8.0, "Si": 79.0}, "method": "One cell of this glass, which learned potentials quenched from the melt and DFT then relaxed. One cell's values scatter about the glass's. Springs hindered gas molecules from forming while it was hot, and where there is Si they also hinder any O from bonding to C or H. The density is an input. So fast a quench leaves far more dangling bonds than a real film has, and the composition may really crystallise or unmix. VASP then calculated the cells in r²SCAN+rVV10 at one k-point, without spin. A cell counts as relaxed if no force is over 0.15 eV/Å. A learned potential proposes how the ions follow a strain or a field, and directions in which it slides are pinned. That can leave one cell's modulus a fifth too high. The moduli are Voigt's averages, an upper bound. Neighbours are counted within 0.4 Å of the sum of their covalent radii but not across four-membered rings, and their means are over the atoms other than hydrogen. The mean bond length averages each kind of bond's median, and leaves out bonds to hydrogen. The formation energy is from the elements' crystals and molecules, whose runs had their own cutoff and k-meshes, with no correction. The electrons' responses are plain r²SCAN's. The spectrum is of independent electrons on a finer mesh, with the empty bands raised by HSE06's shift. The index is at 633 nm, from ε∞ in a finite field, with that spectrum's dispersion. A defect's absorption can pull a cell's index below √ε∞.", "check_against_measurements": {"summary": "Against measurements on deposited films, at their measured densities, this method's mean error, and its root-mean-square error in a change, were: Young's modulus 15% high and 31% (9 cases, and 4 with no value); index 31% high and 76% (10 cases, and 7 with no value); dielectric constant κ 4% low and 23% (13 cases, and 1 with no value). Over amorphous materials of all sorts, they were 1% high and 2% for 50 bond lengths, and 1% high and 13% for 53 coordination numbers. The index did no better than predicting no change. No formation energy or thermal conductivity was compared.", "properties": {"Young's modulus": {"bar": "missed, with an error in a change of 31%, against a bar of 22% and 143% for predicting no change", "least_change_taken_as_resolved": "37%"}, "dielectric constant κ": {"bar": "missed, with an error in a change of 23%, against a bar of 15% and 40% for predicting no change", "least_change_taken_as_resolved": "27%"}, "mean bond length": {"bar": "missed, with an error in a change of 2.7% among films, against a bar of 2% and 22% for predicting no change", "least_change_taken_as_resolved": "4%"}, "mean coordination number": {"bar": "missed, with an error in a change of 13% (15% among films), against a bar of 10% and 69% for predicting no change", "least_change_taken_as_resolved": "17%"}}, "failed": {"refractive index": "an error in a change of 76%, against a bar of 3.5% and 18% for predicting no change"}}, "atoms_in_the_cell": {"C": 14, "H": 8, "Si": 84}, "density_g_per_cm3": 2.347, "youngs_modulus_gpa": 128.627, "mean_coordination": 3.969, "mean_bond_length_angstrom": 2.237, "formation_energy_ev_per_atom": 0.241, "pressure_gpa": -1.491, "bulk_modulus_gpa": 78.594, "shear_modulus_gpa": 52.405, "hse06_gap_between_levels_at_gamma_ev": 0.298, "failures": ["It gave no response to a field. Its gap in r²SCAN is under 0.25 eV, which is too narrow for a finite field."], "structure_from_the_learned_potential": {"cubic_cell_side_angstrom": 12.15, "positions_angstrom": {"C": [[10.369, 1.294, 7.254], [7.982, 0.198, 8.702], [9.689, 10.971, 0.979], [8.136, 3.604, 2.948], [7.672, 0.493, 2.638], [9.652, 10.577, 3.905], [9.994, 1.589, 4.317], [8.724, 3.805, 11.9], [10.359, 1.583, 10.362], [8.582, 7.99, 2.632], [8.026, 3.047, 6.149], [7.708, 0.027, 5.666], [7.786, 0.632, 11.618], [10.093, 1.78, 1.309]], "H": [[0.814, 7.535, 1.896], [8.343, 5.56, 4.965], [0.378, 3.169, 10.802], [3.5, 1.193, 6.976], [5.302, 0.214, 8.257], [0.979, 9.798, 9.58], [10.998, 2.451, 10.167], [1.244, 4.596, 6.467]], "Si": [[4.734, 7.525, 10.616], [3.573, 0.683, 2.467], [1.329, 8.065, 4.676], [3.159, 3.893, 0.561], [11.124, 7.368, 4.858], [2.913, 2.331, 6.21], [6.267, 3.449, 2.612], [6.386, 1.201, 8.603], [9.947, 6.666, 2.67], [2.344, 5.115, 9.039], [10.848, 12.073, 3.873], [0.614, 3.236, 3.367], [2.464, 4.563, 2.753], [3.909, 9.96, 7.22], [12.064, 4.273, 11.698], [10.905, 3.255, 4.818], [9.232, 4.498, 1.659], [9.95, 4.894, 10.886], [10.305, 4.693, 8.371], [7.821, 8.316, 6.238], [2.03, 10.296, 4.164], [9.0, 1.42, 5.873], [3.066, 11.486, 9.075], [9.401, 7.965, 7.949], [4.478, 4.041, 6.097], [11.316, 2.946, 7.142], [5.255, 6.754, 4.195], [0.832, 0.217, 0.503], [6.28, 1.582, 10.904], [5.917, 1.178, 3.016], [8.313, 3.647, 7.941], [1.041, 0.355, 8.894], [2.801, 1.536, 0.41], [4.617, 4.52, 3.857], [6.222, 9.571, 7.589], [0.629, 11.904, 5.101], [11.102, 6.563, 7.179], [2.509, 7.678, 11.399], [9.324, 1.492, 8.778], [11.66, 12.011, 7.242], [7.647, 7.833, 0.992], [7.264, 7.943, 4.021], [6.834, 5.107, 9.189], [5.881, 0.623, 5.309], [2.194, 10.954, 1.899], [7.939, 11.747, 1.029], [6.514, 9.321, 9.933], [7.916, 11.346, 4.007], [4.317, 10.819, 5.042], [11.426, 8.063, 1.502], [9.221, 1.946, 11.816], [4.928, 10.268, 11.655], [11.661, 0.152, 10.642], [2.093, 6.853, 2.83], [2.592, 7.918, 6.682], [1.07, 6.967, 8.196], [6.943, 3.859, 11.202], [5.443, 4.435, 0.668], [4.151, 7.722, 2.304], [9.203, 7.064, 11.459], [0.801, 8.384, 10.004], [6.08, 9.919, 3.592], [10.073, 10.19, 7.398], [1.416, 3.491, 7.489], [8.926, 1.875, 2.798], [4.196, 0.301, 11.012], [7.872, 7.324, 9.616], [8.664, 4.128, 4.712], [1.985, 1.501, 4.202], [9.822, 9.341, 5.295], [5.545, 6.746, 0.645], [8.09, 11.386, 10.311], [1.963, 5.356, 11.357], [9.766, 9.592, 2.32], [10.935, 0.153, 1.588], [6.505, 9.949, 1.181], [4.665, 5.948, 8.808], [7.932, 11.184, 7.241], [10.14, 10.598, 11.31], [4.403, 6.417, 6.481], [11.27, 3.268, 1.531], [11.048, 8.454, 11.363], [3.274, 9.252, 0.801], [6.234, 2.578, 6.595]]}}, "structure_relaxed_by_dft": {"cubic_cell_side_angstrom": 12.15, "positions_angstrom": {"C": [[10.364, 1.255, 7.27], [7.95, 0.17, 8.726], [9.709, 10.961, 0.985], [8.132, 3.615, 2.971], [7.677, 0.491, 2.658], [9.661, 10.573, 3.932], [9.997, 1.593, 4.332], [8.738, 3.824, 11.901], [10.363, 1.589, 10.369], [8.576, 8.001, 2.603], [8.018, 3.02, 6.165], [7.695, 0.012, 5.684], [7.788, 0.634, 11.637], [10.088, 1.79, 1.323]], "H": [[0.823, 7.623, 1.893], [8.328, 5.555, 5.012], [0.438, 3.145, 10.793], [3.483, 1.146, 6.971], [5.242, 0.242, 8.302], [0.852, 9.773, 9.417], [10.983, 2.471, 10.162], [1.275, 4.551, 6.37]], "Si": [[4.794, 7.457, 10.583], [3.556, 0.712, 2.444], [1.311, 8.098, 4.694], [3.151, 3.978, 0.578], [11.12, 7.357, 4.857], [2.921, 2.301, 6.208], [6.266, 3.433, 2.601], [6.37, 1.208, 8.634], [9.944, 6.667, 2.638], [2.354, 5.054, 9.022], [10.85, 12.08, 3.888], [0.593, 3.229, 3.384], [2.435, 4.571, 2.778], [3.956, 9.944, 7.199], [12.101, 4.253, 11.681], [10.889, 3.258, 4.849], [9.233, 4.508, 1.67], [9.99, 4.906, 10.883], [10.287, 4.67, 8.375], [7.825, 8.239, 6.211], [1.991, 10.311, 4.141], [8.997, 1.396, 5.885], [3.142, 11.552, 9.094], [9.436, 7.91, 7.919], [4.472, 4.024, 6.085], [11.31, 2.918, 7.17], [5.241, 6.743, 4.153], [0.829, 0.267, 0.511], [6.286, 1.607, 10.941], [5.908, 1.164, 3.019], [8.307, 3.618, 7.959], [1.044, 0.285, 8.922], [2.745, 1.653, 0.442], [4.605, 4.499, 3.842], [6.265, 9.517, 7.619], [0.623, 11.906, 5.128], [11.131, 6.513, 7.161], [2.562, 7.745, 11.319], [9.312, 1.47, 8.795], [11.648, 11.971, 7.261], [7.643, 7.852, 0.947], [7.256, 7.927, 3.986], [6.861, 5.101, 9.156], [5.858, 0.62, 5.321], [2.184, 10.994, 1.879], [7.96, 11.751, 1.047], [6.397, 9.264, 9.98], [7.922, 11.339, 4.024], [4.307, 10.814, 5.015], [11.443, 8.054, 1.497], [9.23, 1.948, 11.825], [4.885, 10.445, 11.667], [11.67, 0.161, 10.657], [2.152, 6.874, 2.88], [2.603, 7.919, 6.693], [1.093, 6.906, 8.182], [6.955, 3.884, 11.184], [5.453, 4.426, 0.663], [4.174, 7.757, 2.238], [9.224, 7.083, 11.434], [0.799, 8.382, 9.94], [6.094, 9.91, 3.587], [10.065, 10.161, 7.421], [1.408, 3.476, 7.448], [8.92, 1.884, 2.814], [4.177, 0.451, 11.095], [7.884, 7.335, 9.58], [8.652, 4.124, 4.742], [1.972, 1.491, 4.202], [9.79, 9.319, 5.321], [5.573, 6.716, 0.637], [8.065, 11.331, 10.337], [1.975, 5.414, 11.341], [9.777, 9.607, 2.338], [10.943, 0.165, 1.605], [6.486, 9.974, 1.154], [4.666, 5.891, 8.801], [7.922, 11.169, 7.262], [10.151, 10.603, 11.303], [4.405, 6.408, 6.479], [11.271, 3.281, 1.529], [11.082, 8.459, 11.349], [3.268, 9.317, 0.76], [6.223, 2.558, 6.604]]}}, "run_times": ["melt and quenches on learned NEPs in LAMMPS, and an anneal on PET-MAD-S 1.6, 6 runs (105 to 108 atoms): 4,857 to 6,970 s each on 4 vCPUs (AMD EPYC).", "r²SCAN+rVV10 relaxation in VASP, 6 runs (105 to 108 atoms): 425 to 1,924 s each on 16 vCPUs (AMD EPYC).", "r²SCAN response to a field in VASP (105 atoms): 2,877 s on 16 vCPUs (AMD EPYC).", "r²SCAN+rVV10 force constants in VASP (105 atoms): 1,168 s on 16 vCPUs (AMD EPYC).", "r²SCAN+rVV10 elastic constants in VASP, 6 runs (105 to 108 atoms): 952 to 1,846 s each on 16 vCPUs (AMD EPYC).", "HSE06 levels in VASP, 4 runs (105 to 108 atoms): 110 to 285 s each on 16 vCPUs (AMD EPYC).", "r²SCAN optical spectrum in VASP, 4 runs (105 to 108 atoms): 530 to 710 s each on 16 vCPUs (AMD EPYC).", "r²SCAN response to a field in VASP, with no result, 3 runs: 83 to 116 s each on 16 vCPUs (AMD EPYC)."]}